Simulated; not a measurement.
{"formula": "YScV2O8", "space_group": "I-4m2", "property": "relaxed structure and formation energy", "method": {"name": "r²SCAN", "program": "dft", "known_error": "On oxides and halides in our tests, it missed measured formation enthalpies by 0.07 eV per atom and volumes by 1% on average. Its competing phases and elements may have used any of our builds. Put on one zero, their energies agreed within 0.13 meV per atom in nine of ten, but about one magnetic run in fifty ended in another state."}, "notes": ["A learned potential took the relaxation's first steps, and DFT finished it. No distortion of lower symmetry was looked for, except any that an order of spins or orbitals brings, so the crystal may be unstable against one.", "The hull is built from a list of measured and predicted phases of these elements, in the same method. Most of those were relaxed by a learned potential and then loosely by DFT, which in a few left the potential's cell as it was.", "In our tests the cohesive energies of 22 transition metals missed by 0.4 eV per atom on average, and a compound carries its elements' errors in proportion.", "A label such as V1 counts that element's sites, in the structure's order.", "The formation energy is relative to hcp Y (ferromagnetic in r²SCAN, unlike the real metal; the moments lower that metal by about 40 meV per Y atom), hcp Sc (ferromagnetic in r²SCAN, unlike the real metal; the moments lower that metal by about 40 meV per Sc atom), bcc V and O₂ molecules.", "Our list of phases has no other structure of this formula, so none was compared.", "In our tests on thirteen oxides of pentavalent V, the gap in r²SCAN was from 13% narrower than the measured one to 30% wider, and more often wider."], "values": {"formation_energy_eV_per_atom": -3.199, "energy_above_hull_meV_per_atom": 17, "cohesive_energy_eV_per_atom": 6.55, "band_gap_eV": 3.16, "gap_is_direct": true, "least_direct_gap_eV": 3.16, "density_g_per_cm3": 4.02, "volume_Å3_per_atom": 12.52, "magnetic_order": "none", "dimensions_of_bonding": 3, "is_polar": false, "nearest_neighbours_Å": {"V–O": 1.7, "Sc–O": 2.2, "Y–O": 2.25}, "neighbours": {"Y": "8 O (4 at 2.25 and 4 at 2.43 Å)", "Sc": "8 O (4 at 2.20 and 4 at 2.35 Å) [distorted ScO₈ triangular dodecahedron]", "V1": "4 O at 1.71 Å [VO₄ tetrahedron, angles 103 to 113°]", "V2": "4 O at 1.70 Å [VO₄ tetrahedron, angles 97 to 116°]", "O1": "1 V at 1.71 Å, 1 Sc at 2.20 Å and 1 Y at 2.43 Å", "O2": "1 V at 1.70 Å, 1 Y at 2.25 Å and 1 Sc at 2.35 Å"}, "shortest_distances_of_other_pairs_Å": {"Y–V": 3.09, "Sc–V": 3.09, "Y–Sc": 3.81, "V–V": 3.81}, "lowest_mixture_of_other_formulas": [{"formula": "ScVO4", "space_group": "I4_1/amd", "share_of_atoms": 0.5, "formation_energy_eV_per_atom": -3.138, "structure_is_from": "the Materials Project"}, {"formula": "YVO4", "space_group": "I4_1/amd", "share_of_atoms": 0.5, "formation_energy_eV_per_atom": -3.294, "structure_is_from": "the Materials Project"}], "energy_above_that_mixture_meV_per_atom": 17}, "structure": {"cell": {"a": 6.968, "c": 6.186}, "sites": [["Y", "2a", 0, 0, 0], ["Sc", "2c", 0, 0.5, 0.25], ["V", "2b", 0, 0, 0.5], ["V", "2d", 0, 0.5, 0.75], ["O", "8i", 0.1923, 0, 0.6717], ["O", "8i", 0.3169, 0, 0.0685]], "relaxed_in": "r²SCAN", "before_relaxation": {"source": "a calculated one, made by putting other elements into a structure from the Materials Project or the Crystallography Open Database and relaxing it with the learned potential PET-OMat", "space_group": "I-4m2", "cell": {"a": 7.047, "c": 6.269}, "sites": [["Y", "2a", 0, 0, 0], ["Sc", "2c", 0, 0.5, 0.25], ["V", "2b", 0, 0, 0.5], ["V", "2d", 0, 0.5, 0.75], ["O", "8i", 0.193, 0, 0.6739], ["O", "8i", 0.3157, 0, 0.0669]]}}, "notes_on_the_results": {"notes": ["Through its 8 O, Y shares edges with 4 Sc and 2 V, and corners with 4 V. Through its 8 O, Sc shares edges with 4 Y and 2 V, and corners with 4 V. Through its 4 O, V1 shares edges with 2 Y, and corners with 4 Sc. Through its 4 O, V2 shares edges with 2 Sc, and corners with 4 Y.", "No moments survive from a start with parallel spins.", "The band gap is direct, at Γ."]}, "run_times": {"relaxation_and_ground_state": ["r²SCAN single point, 2 runs (12 atoms): 17 s (256 k-points) and 24 s (4×4×4 k-mesh, spin-polarised) on 4 vCPUs (Intel Xeon).", "r²SCAN relaxation (12 atoms, 4×4×4 k-mesh, 7 steps): 9 s on 4 vCPUs (Intel Xeon 6975P-C).", "r²SCAN single point with band energies, 2 runs (12 atoms, 4×4×4 k-mesh): 9 s (bands at 4 k-points) and 13 s (bands at 60 k-points) on 4 vCPUs (Intel Xeon).", "Together these used 4.8 vCPU-minutes."]}}